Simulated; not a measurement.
{"series": "Loss of CH2tBu from M(CH2tBu)(NMe2)3 as a radical, in the gas", "what_changes": "the central atom, M", "about": "These values are gathered from the members' own records, and the series may have further members that aren't given here. A pair of members is compared in the methods that have both. The methods disagree on it if two put it in opposite orders, each by more than any stated margin, and it's otherwise too close to tell if one is within that margin. Signs are counted likewise. A percentage is null where the mean size is within the margin. Agreement between methods doesn't show that they're right.", "quantities": [{"quantity": "the reaction's enthalpy at 298 K, in kJ/mol", "methods_and_checks": [{"for": ["Ti(CH2tBu)(NMe2)3", "Zr(CH2tBu)(NMe2)3", "Hf(CH2tBu)(NMe2)3"], "about": "Single points, in Gaussian bases, on PBE0-D3(BJ) structures, with shared vibrational and spin–orbit terms. CCSD(T) is in a triple-zeta basis, with MP2's correction to quadruple zeta. A member may never have been made. The check that follows covers only the members that are marked as within it. On 30 measured transition metals' bond enthalpies (nearly all to F, Cl or methyl, and none of them to Zr or Hf), ωB97M-V is off by a mean of 18 kJ/mol (4.8%), and passes the marks that were set beforehand."}, {"for": ["Si(CH2tBu)(NMe2)3"], "about": "Single points, in Gaussian bases, on PBE0-D3(BJ) structures, with shared vibrational and spin–orbit terms. CCSD(T) is in a triple-zeta basis, with MP2's correction to quadruple zeta. A member may never have been made. The check that follows covers only the members that are marked as within it. On 36 measured main-group bond enthalpies (nearly all to H, halogens or alkyls, and none of them to Ga or In), ωB97M-V is off by a mean of 10 kJ/mol (3.1%), and passes the marks that were set beforehand."}], "members": [{"member": "Ti(CH2tBu)(NMe2)3", "note": "It's within the check.", "ωB97M-V": 250.0, "PBE0-D3(BJ)": 245.1, "r²SCAN-D4": 247.7, "ωB97M(2)": 267.7, "CCSD(T)": 274.2}, {"member": "Zr(CH2tBu)(NMe2)3", "ωB97M-V": 301.4, "PBE0-D3(BJ)": 282.4, "r²SCAN-D4": 267.5, "ωB97M(2)": 298.4, "CCSD(T)": 296.8}, {"member": "Hf(CH2tBu)(NMe2)3", "ωB97M-V": 328.6, "PBE0-D3(BJ)": 306.6, "r²SCAN-D4": 291.0, "ωB97M(2)": 327.0, "CCSD(T)": 320.1}, {"member": "Si(CH2tBu)(NMe2)3", "note": "It's within the check.", "ωB97M-V": 381.2, "PBE0-D3(BJ)": 350.2, "r²SCAN-D4": 329.8, "ωB97M(2)": 375.8, "CCSD(T)": 369.7}], "agreement": {"margin": 4.0, "all methods": {"on_each_member's_sign": {"agree": 4, "disagree": 0}, "on_each_pair's_order": {"agree": 6, "disagree": 0}}, "PBE0-D3(BJ) against ωB97M-V": {"on_each_member's_sign": {"agree": 4, "disagree": 0}, "on_each_pair's_order": {"agree": 6, "disagree": 0}, "mean_difference": -19.2, "mean_absolute_difference_as_percent_of_the_mean_size": 6.1, "mean_absolute_difference_in_changes_between_members_as_percent_of_their_mean_size": 19.3}, "r²SCAN-D4 against ωB97M-V": {"on_each_member's_sign": {"agree": 4, "disagree": 0}, "on_each_pair's_order": {"agree": 6, "disagree": 0}, "mean_difference": -31.3, "mean_absolute_difference_as_percent_of_the_mean_size": 9.9, "mean_absolute_difference_in_changes_between_members_as_percent_of_their_mean_size": 35.9}, "ωB97M(2) against ωB97M-V": {"on_each_member's_sign": {"agree": 4, "disagree": 0}, "on_each_pair's_order": {"agree": 6, "disagree": 0}, "mean_difference": 1.92, "mean_absolute_difference_as_percent_of_the_mean_size": 2.2, "mean_absolute_difference_in_changes_between_members_as_percent_of_their_mean_size": 16.8}, "CCSD(T) against ωB97M-V": {"on_each_member's_sign": {"agree": 4, "disagree": 0}, "on_each_pair's_order": {"agree": 6, "disagree": 0}, "mean_difference": -0.1, "mean_absolute_difference_as_percent_of_the_mean_size": 3.9, "mean_absolute_difference_in_changes_between_members_as_percent_of_their_mean_size": 26.4}}}, {"quantity": "the length of the bond that breaks, in Å", "methods_and_checks": ["Relaxed in PBE0-D3(BJ), in the DFT code. On 33 measured gas-phase bond lengths, PBE0-D3(BJ) is off by a mean of 0.009 Å (0.5%), and passes the marks that were set beforehand."], "members": [{"member": "Ti(CH2tBu)(NMe2)3", "PBE0-D3(BJ)": 2.123}, {"member": "Zr(CH2tBu)(NMe2)3", "PBE0-D3(BJ)": 2.276}, {"member": "Hf(CH2tBu)(NMe2)3", "PBE0-D3(BJ)": 2.251}, {"member": "Si(CH2tBu)(NMe2)3", "PBE0-D3(BJ)": 1.887}]}]}